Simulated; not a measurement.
{"formula": "Ta2O5", "space_group": "C2/m", "property": "core-level shift in X-ray photoemission", "of": {"line": "O 1s", "reference": "IrO₂, in space group 136"}, "method": {"name": "r²SCAN without spin–orbit coupling, with a core electron taken out of one atom in a supercell of 63 atoms, and the valence electrons relaxed (ΔSCF). Our own script subtracts the reference crystal's result", "program": "VASP 6.6.1, with our DFT code and pydefect 0.10.1 for a charged supercell's images", "known_error": "In our tests on 16 lines of oxides with a gap, 11 shifts were 0.4 to 1.5 eV above the measured ones, by 1.1 on average, and the others, which were Ti's and those of the narrow-gap Bi₂O₂Se, were up to 0.8 below them."}, "notes": ["The hole leaves the supercell charged. The screening part includes a correction of +0.46 eV for its periodic images, with the electrons' permittivity of 4.3 to 5.5 that our DFT code gives in r²SCAN.", "Counted from the valence band's top, as the known error's measurements of such crystals are too, a shift tells as much of that top as of the atom's charge. Counted from the Fermi level, as most spectra are, the line would lie higher by up to that top's real distance from the conduction band. The top is r²SCAN's, whose error differs between kinds of state, so a small shift between two crystals with unlike tops may be the functional's.", "The sites of O are numbered as the structure lists them, and a value without a site is the mean over its atoms.", "A positive shift is a higher binding energy than the reference's. The initial-state part is from the level's depth in the ground state, and the screening part is positive where the hole is screened less well than in the reference. Satellites, vibrations and surfaces are left out.", "The level's depth is from the crystal's own cell, and the screening part from two runs of the supercell with the same settings, with the hole and without. There the hole's atom is a species of its own, and the others may have softer PAW files.", "The reference was calculated at its measured structure.", "The remaining notes are on the crystal's structure and ground state.", "The gap in r²SCAN is typically 20 to 30% too narrow, by our tests."], "caution": "The crystal's structure or ground state is in some doubt; see the notes after the results.", "structure": {"cell": {"a": 12.996, "b": 3.836, "c": 3.879, "beta": 90.36}, "sites": [["Ta", "4i", 0.1459, 0, 0.0296], ["O", "2a", 0, 0, 0], ["O", "4i", 0.1491, 0, 0.5081], ["O", "4i", 0.3148, 0, 0.9983]], "relaxed_in": "r²SCAN", "starting_structure": "a calculated one from the Open Quantum Materials Database"}, "values": {"binding_energy_from_the_valence_band_top_eV": 528.41, "binding_energy_shift_eV": -1.59, "initial_state_part_eV": -3.07, "screening_part_eV": 1.48, "binding_energy_from_the_valence_band_top_by_site_eV": {"O1": 528.79, "O2": 527.77, "O3": 528.86}, "binding_energy_shift_by_site_eV": {"O1": -1.21, "O2": -2.23, "O3": -1.14}, "initial_state_part_by_site_eV": {"O1": -2.73, "O2": -3.61, "O3": -2.71}, "screening_part_by_site_eV": {"O1": 1.52, "O2": 1.38, "O3": 1.57}, "counted_from": "the valence band's top", "reference_counted_from": "the Fermi level"}, "ground_state": {"method": "r²SCAN", "program": "our DFT code", "energy_above_hull_meV_per_atom": 14, "magnetic_order": "none"}, "notes_on_the_results": {"notes": ["The remaining notes are on the crystal's structure and ground state.", "The crystal lies 14 meV per atom above another structure of this formula, one built by analogy with a form of Nb₂O₅, in space group C2/c."]}, "run_times": {"this_property": ["Our DFT code, r²SCAN DFPT permittivity and Born charges with their ground state (7 atoms, 216 k-points, further k-points of its own for the field's response): 10 s on 16 vCPUs (AMD EPYC).", "pydefect, image-charge correction: 3 s on 4 vCPUs (AMD EPYC).", "Its runs, timed or not, include those on its reference."]}}